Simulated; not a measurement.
{"series": "Al(CH2CHCH2)I2* → Al(CH2CHCH2)I* + I*, on the clean faces of conductors", "what_changes": "the face", "about": "These values are gathered from the members' own records, and the series may have further members that aren't given here. A pair of members is compared in the methods that have both. The methods disagree on it if two put it in opposite orders, each by more than any stated margin, and it's otherwise too close to tell if one is within that margin. Signs are counted likewise. A percentage is null where the mean size is within the margin. Agreement between methods doesn't show that they're right.", "quantities": [{"quantity": "the reaction's energy, in eV", "methods_and_checks": ["Plane-wave PAW DFT. rev-vdW-DF2 made the structures and vibrations, from starts that learned potentials proposed, and r²SCAN+rVV10, optB88-vdW and RPBE are single points on those structures. optB88-vdW is close kin to rev-vdW-DF2, so their agreement shows little, and RPBE has no dispersion, so it binds large fragments too weakly. A star marks what is adsorbed. Each fragment is alone in its cell on a clean face, where a film that grows is crowded and rough. Energies are electronic, with no zero-point energy unless they say so. Against 9 binding energies of H, O and small molecules on Ru, Rh and Ir, derived from measurements, the mean absolute error was 0.33 eV (29% of the mean size) in rev-vdW-DF2, 0.49 (43%) in r²SCAN+rVV10, 0.33 (29%) in optB88-vdW and 0.29 (25%) in RPBE. In rev-vdW-DF2, all of them were too strong. RPBE's error is mostly that of NH₃ and two alkanes, which it binds too weakly or not at all. In rev-vdW-DF2, 7 differences between them of over 0.2 eV (0.61 on average) were 25% off, and 100% had the right sign. So rev-vdW-DF2 missed our pass mark (0.2 eV and 25%, with differences under 50% off and 85% right in sign). Trends between faces are barely tested. No measured case had a halogen, a precursor or a large ligand, or was on Mo or a compound. In all 26 whole reactions that were checked against tabulated enthalpies (of metal halides, carbonyls and RuO₄), all four methods put the way from the gaseous precursor to the film too far uphill, by a mean 1.6 to 1.9 eV a molecule (47% to 57% of the mean size). Their spread doesn't show this error, and how it's shared among the steps is unknown."], "members": [{"member": "CoAl(110)", "rev-vdW-DF2": -0.47, "r²SCAN+rVV10": -0.5, "optB88-vdW": -0.52, "RPBE": -0.73}, {"member": "IrAl(110)", "rev-vdW-DF2": -0.08, "r²SCAN+rVV10": -0.11, "optB88-vdW": -0.03, "RPBE": -0.24}, {"member": "NiAl(100)", "rev-vdW-DF2": -0.16, "r²SCAN+rVV10": -0.13, "optB88-vdW": -0.15, "RPBE": -0.22}, {"member": "NiAl(110)", "note": "Al(CH2CHCH2)I2* is 0.22 eV higher in rev-vdW-DF2 in the lowest pose found with no bond past the usual limit.", "rev-vdW-DF2": -0.08, "r²SCAN+rVV10": -0.11, "optB88-vdW": -0.05, "RPBE": -0.14}, {"member": "Ni₂Al₃(10-11)", "rev-vdW-DF2": -0.37, "r²SCAN+rVV10": -0.49, "optB88-vdW": -0.32, "RPBE": -0.49}, {"member": "RhAl(110)", "rev-vdW-DF2": -0.12, "r²SCAN+rVV10": -0.18, "optB88-vdW": -0.02, "RPBE": -0.03}], "agreement": {"margin": 0.05, "all methods but RPBE": {"on_each_member's_sign": {"agree": 3, "disagree": 0, "too_close_to_tell": 3}, "on_each_pair's_order": {"agree": 8, "disagree": 0, "too_close_to_tell": 7}}, "all methods": {"on_each_member's_sign": {"agree": 3, "disagree": 0, "too_close_to_tell": 3}, "on_each_pair's_order": {"agree": 8, "disagree": 2, "too_close_to_tell": 5}}, "r²SCAN+rVV10 against rev-vdW-DF2": {"on_each_member's_sign": {"agree": 6, "disagree": 0}, "on_each_pair's_order": {"agree": 8, "disagree": 0, "too_close_to_tell": 7}, "mean_difference": -0.04, "mean_absolute_difference_as_percent_of_the_mean_size": 23.4, "mean_absolute_difference_in_changes_between_members_as_percent_of_their_mean_size": 29.4}, "optB88-vdW against rev-vdW-DF2": {"on_each_member's_sign": {"agree": 3, "disagree": 0, "too_close_to_tell": 3}, "on_each_pair's_order": {"agree": 11, "disagree": 0, "too_close_to_tell": 4}, "mean_difference": 0.0317, "mean_absolute_difference_as_percent_of_the_mean_size": 22.7, "mean_absolute_difference_in_changes_between_members_as_percent_of_their_mean_size": 31.1}, "RPBE against rev-vdW-DF2": {"on_each_member's_sign": {"agree": 5, "disagree": 0, "too_close_to_tell": 1}, "on_each_pair's_order": {"agree": 10, "disagree": 0, "too_close_to_tell": 5}, "mean_difference": -0.095, "mean_absolute_difference_as_percent_of_the_mean_size": 58.6, "mean_absolute_difference_in_changes_between_members_as_percent_of_their_mean_size": 73.8}}}, {"quantity": "the barrier, as the rise from the reactants to the highest of them, the top and the products, in eV", "methods_and_checks": ["Plane-wave PAW DFT. rev-vdW-DF2 made the structures and vibrations, from starts that learned potentials proposed, and r²SCAN+rVV10, optB88-vdW and RPBE are single points on those structures. optB88-vdW is close kin to rev-vdW-DF2, so their agreement shows little, and RPBE has no dispersion, so it binds large fragments too weakly. A star marks what is adsorbed. Each fragment is alone in its cell on a clean face, where a film that grows is crowded and rough. Energies are electronic, with no zero-point energy unless they say so. Against 15 barriers of small molecules on Ru, Rh, Ir and NiAl, derived from measurements (three are those of functionals that match molecular beams, one of them RPBE), the mean absolute error was 0.41 eV (46% of the mean size) in rev-vdW-DF2, 0.50 (55%) in r²SCAN+rVV10, 0.35 (39%) in optB88-vdW and 0.16 (18%) in RPBE. On average rev-vdW-DF2 put the 7 from the gas 0.56 eV (77%) too low, the 5 splittings on the surface 0.29 eV (31%) too low and the 3 recombinations 0.28 eV (22%) too high. In rev-vdW-DF2, 29 differences between them of over 0.2 eV (0.87 on average) were 58% off, and 86% had the right sign. So rev-vdW-DF2 missed our pass mark (0.2 eV and 25%, with differences under 50% off and 85% right in sign). RPBE met it. Trends between faces are barely tested. No measured case had a halogen, a precursor or a large ligand, or was on Mo or a silicide. In all 26 whole reactions that were checked against tabulated enthalpies (of metal halides, carbonyls and RuO₄), all four methods put the way from the gaseous precursor to the film too far uphill, by a mean 1.6 to 1.9 eV a molecule (47% to 57% of the mean size). Their spread doesn't show this error, and how it's shared among the steps is unknown."]}]}